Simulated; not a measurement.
{"formula": "Mn3(AsO4)2", "space_group": "P2_1/c", "property": "band gap", "method": {"name": "HSE06, without phonons or spin–orbit coupling", "program": "dft", "known_error": "In our tests on eight chalcogenides of divalent manganese, HSE06 missed the measured gap by 0.3 eV on average, and was about 1 eV too narrow in the one oxide."}, "notes": ["The least direct gap is taken within one spin.", "HSE06's band edges were sought on its k-mesh, at points where the ground state's bands lie at or near their edges, and where its own levels pointed to a narrower gap. So a place that symmetry doesn't fix is usually taken from those bands, and is only rough.", "Excitations within a partly filled d shell can absorb light far below this gap.", "Coordinates of k are in the reciprocal axes of the conventional cell.", "The remaining notes are on the crystal's structure and ground state.", "r²SCAN+U can choose the wrong magnetic order, or give one to a crystal that really has none."], "caution": "The crystal's structure or ground state is in some doubt; see the notes after the results.", "structure": {"cell": {"a": 5.458, "b": 6.85, "c": 10.127, "beta": 115.96}, "sites": [["Mn", "2a", 0, 0, 0], ["Mn", "4e", 0.2745, 0.1477, 0.3773], ["As", "4e", 0.3476, 0.6582, 0.3052], ["O", "4e", 0.1174, 0.6997, 0.1302], ["O", "4e", 0.232, 0.0322, 0.8688], ["O", "4e", 0.3383, 0.1188, 0.1862], ["O", "4e", 0.3782, 0.6528, 0.9187]], "relaxed_in": "r²SCAN+U (U = 1.7 eV on Mn)", "starting_structure": "a measured one from the Crystallography Open Database"}, "values": {"band_gap_eV": 3.2, "gap_type": "indirect", "valence_top_at": "near k = (0.5, 0.4, 0)", "conduction_bottom_at": "Γ", "least_direct_gap_eV": 3.46, "least_direct_gap_at": "Γ", "sizes_of_the_largest_moments_within_atomic_spheres_μB": {"Mn": 4.26}}, "ground_state": {"method": "r²SCAN+U", "program": "dft", "energy_above_hull_meV_per_atom": 0, "band_gap_eV": 2.15, "magnetic_order": "ferrimagnetic", "kind_of_order_is_decided_in_this_method": false}, "notes_on_the_results": {"notes": ["Both edges belong to the majority spin.", "The remaining notes are on the crystal's structure and ground state.", "The magnetic order is undecided, since the lowest states are too close to rank with confidence.", "The gap depends on the order: in r²SCAN+U and on the same k-points, another state, with opposed spins and no net moment, has a gap that is 0.21 eV wider."]}, "run_times": {"this_property": ["HSE06 single point with band energies (26 atoms, 24 k-points, bands at 2 k-points, spin-polarised): 60 s on 16 vCPUs (AMD EPYC)."]}}